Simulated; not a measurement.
{"formula": "Cs2Bi2MnS5", "space_group": "Pnma", "property": "Bader charges", "method": {"name": "r²SCAN+rVV10, with Bader's analysis of the density", "program": "our DFT code", "known_error": "In our tests on over 100 crystals, our DFT code's and VASP's mean charges of an element differed by 0.01 e in the median, and by about 0.3 e at most, in perchlorates, where our DFT code's match a calculation with all the electrons."}, "notes": ["Sites are numbered by element in the order of the structure's list, and are given only where an element's atoms differ by 0.05 e or more.", "A Bader charge is not an oxidation state: in a salt it's usually smaller, and in an alloy it also counts how the atoms share the space.", "Our own script averages the atoms' charges, and gives any maximum of the density on a bond between two like atoms of a non-metal or metalloid to those atoms.", "The values leave out spin–orbit coupling.", "The remaining notes are on the crystal's structure and ground state.", "Without spin–orbit coupling, the gap in r²SCAN+rVV10 of a compound of Pb, Bi or Po can be far wider than the real one, as it is in PbTe and Bi₂Te₃.", "With spin–orbit coupling a gap in r²SCAN+rVV10 is usually too narrow, so it needn't be nearer the real one than the gap without.", "r²SCAN+rVV10 can choose the wrong magnetic order, or give one to a crystal that really has none."], "caution": "The crystal's structure or ground state is in some doubt; see the notes after the results.", "structure": {"cell": {"a": 15.835, "b": 4.121, "c": 18.28}, "sites": [["Cs", "4c", 0.0069, 0.25, 0.1233], ["Cs", "4c", 0.4626, 0.25, 0.8831], ["Bi", "4c", 0.2529, 0.25, 0.5169], ["Bi", "4c", 0.2923, 0.25, 0.1973], ["Mn", "4c", 0.2083, 0.25, 0.8549], ["S", "4c", 0.1067, 0.25, 0.7557], ["S", "4c", 0.139, 0.25, 0.9722], ["S", "4c", 0.2123, 0.25, 0.3446], ["S", "4c", 0.3186, 0.25, 0.6491], ["S", "4c", 0.3652, 0.25, 0.0616]], "relaxed_in": "r²SCAN+rVV10", "starting_structure": "a calculated one from the Materials Project"}, "values": {"mean_charges_e": {"Cs": 0.81, "Bi": 1.36, "Mn": 1.16, "S": -1.1}, "charges_of_unlike_sites_e": {"S1": -1.13, "S2": -1.1, "S3": -1.2, "S4": -0.99, "S5": -1.07}, "mean_basin_volumes_Å3": {"Cs": 37.9, "Bi": 22.5, "Mn": 13.6, "S": 32.3}}, "ground_state": {"method": "r²SCAN+rVV10", "program": "our DFT code", "energy_above_hull_meV_per_atom": 1, "magnetic_order": "antiferromagnetic"}, "notes_on_the_results": {"notes": ["The remaining notes are on the crystal's structure and ground state.", "The ground state's band edges weren't searched for again with spin–orbit coupling, so its gap with that may be too wide."]}, "run_times": {"this_property": ["Our DFT code, r²SCAN+rVV10 single point with Bader charges (80 atoms, 20 k-points, spin-polarised): 14 min on 16 vCPUs (AMD EPYC)."]}}